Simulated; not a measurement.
{"formula": "Bi4Se3S3", "space_group": "Pmc2_1", "property": "point defect", "of": {"defect": "Bi vacancy", "site": ["Bi", "2a", 0, 0.0877, 0]}, "method": {"name": "HSE06 supercell at one k-point, with the atoms held where r²SCAN+rVV10 left them after a search in PBEsol, and corrected for its size", "program": "VASP 6.6.1, with our DFT code for the band gap and the permittivities, and pydefect 0.10.1 for the correction", "known_error": "This sort of defect wasn't checked systematically, but donors' levels deeper than 0.1 eV were 0.3 eV from measured ones on average, and anion vacancies' 0.5 eV."}, "notes": ["Charges from +3 to −3 were calculated, in a supercell of 60 atoms whose images lie 11.3 Å apart. There, at one mean-value k-point, away from Γ, VASP relaxed 56 defect structures with PBEsol, and then, with r²SCAN+rVV10, the best at each charge that the defect held. A relaxation stops, often at its first step in the second functional, once it is predicted to gain under 4 meV more in the first or 8 meV in the second, and that gain is counted. One that runs out of steps may have up to 50 meV left. The size correction (after Kumagai and Oba) uses a static permittivity of 20 to 107 by axis. Of three sites it is on the one that is lowest at a charge of −3, by 0.16 and 0.51 eV in PBEsol. Its other charges were started only there, and on another site its levels may differ. Of the four sites that Bi has, only three were calculated.", "At a charge of −1 or above, the vacancy's holes can bond the anions around it in many ways. So further starting structures brought those anions together, or moved one towards the empty site. The most promising new structures, if any, were also relaxed in r²SCAN+rVV10, and count where it finds them clearly lower. A still lower one isn't ruled out.", "Only the nearest neighbours are listed, so longer bonds may be left out.", "The remaining notes are on the crystal's structure and ground state.", "Without spin–orbit coupling, the gap in r²SCAN+rVV10 of a compound of Pb, Bi or Po can be far wider than the real one, as it is in PbTe and Bi₂Te₃.", "With spin–orbit coupling a gap in r²SCAN+rVV10 is usually too narrow, so it needn't be nearer the real one than the gap without."], "caution": "Some of these results are doubtful; see the notes after them.", "values": {"host_band_gap_eV": 1.68, "stable_charges": null, "transition_levels": [{"charges": "+3/+1", "above_valence_band_eV": 0.52, "below_conduction_band_eV": 1.16}, {"charges": "+1/-3", "above_valence_band_eV": null, "below_conduction_band_eV": null}]}, "structure": {"cell": {"a": 4.062, "b": 11.312, "c": 11.572}, "sites": [["Bi", "2a", 0, 0.0877, 0], ["Bi", "2a", 0, 0.2911, 0.3265], ["Bi", "2b", 0.5, 0.2114, 0.6505], ["Bi", "2b", 0.5, 0.4215, 0.9702], ["Se", "2a", 0, 0.0469, 0.7099], ["Se", "2a", 0, 0.3846, 0.5433], ["Se", "2b", 0.5, 0.1177, 0.4337], ["S", "2a", 0, 0.3075, 0.8651], ["S", "2b", 0.5, 0.1991, 0.1063], ["S", "2b", 0.5, 0.4456, 0.2738]], "relaxed_in": "r²SCAN+rVV10", "starting_structure": "a calculated one from the Materials Project"}, "ground_state": {"method": "r²SCAN+rVV10", "program": "our DFT code", "energy_above_hull_meV_per_atom": 11, "magnetic_order": "none"}, "notes_on_the_results": {"notes": ["VASP then ran HSE06 on seven of the defect's structures and on the perfect cell, with the atoms held. Those are the states that were stable in r²SCAN or might become so, and the hybrid hasn't tested any other charge. The valence-band top is the perfect cell's highest level, moved by r²SCAN's step from its k-point to the true top, and the gap of 1.7 eV is HSE06's by our DFT code. These values leave out spin–orbit coupling, which narrows the ground state's gap by 0.51 eV.", "As the Fermi level rises through the gap, the defect's charge seems to go from +3 to +1, then −3. (+3/+1) lies 0.52 eV above the valence-band top and 1.16 eV below the conduction-band bottom. It takes more than one electron at once (negative U), and there the charge +2 lies 0.25 eV higher. (+1/−3) isn't settled: at a charge of 0, its electron might trap itself in so polar a crystal, and no distortion that would trap it was calculated. Whatever that state's energy, the charges +1 and −1 cross 1.04 eV above the valence-band top and 0.64 eV below the conduction-band bottom, so the donor level is at least that deep. The charge of −3 may not be stable at all, since the state at a charge of 0 may lie lower.", "Counting from the valence-band top, the study from r²SCAN+rVV10's energies, in the same gap, has (+3/+1) at 0.44 eV; (+1/−3) at 0.79 eV.", "At a charge of −3, its 3 nearest S (at first 2.69 to 2.94 Å away) move by up to 0.4 Å outwards and 0.2 Å inwards, and its 3 nearest Se (at first 2.87 to 3.18 Å away) move by under 0.05 Å on average. At a charge of +1, one S atom nearby moves 2.5 Å, into the empty site, and then has 1 S at 2.05 Å and 1 Se at 2.25 Å. At a charge of +3, one Se atom nearby moves 2.4 Å, into the empty site, and then has 2 S at 2.24 to 2.26 Å, and 4 atoms have between them formed 1 S–S bond of 2.09 Å and 2 S–Se bonds of 2.24 to 2.26 Å.", "These further numbers aren't settled. By HSE06's own states, at +3, +2, +1, 0, −1, −2 and −3, (+1/−3) lies 0.77 eV below the conduction-band bottom, and (+1/0) lies 0.04 eV inside the conduction band."]}, "run_times": {"this_property": ["Our DFT code, r²SCAN single point, 2 runs (20 atoms): 25 s (20 k-points) and 49 s (84 k-points) on 4 vCPUs (AMD EPYC).", "Our DFT code, r²SCAN single point with band energies, 2 runs (20 atoms, 20 k-points): 19 s (bands at 18 k-points) and 28 s (bands at 59 k-points) on 16 vCPUs (AMD EPYC).", "Our DFT code, r²SCAN single point with band energies, 2 runs (20 atoms): 31 s (20 k-points, bands at 7 k-points) and 41 s (63 k-points, bands at 4 k-points) on 4 vCPUs (AMD EPYC).", "Our DFT code, HSE06 single point with band energies (20 atoms, 32 k-points, bands at 3 k-points): 3.5 min on 32 vCPUs (AMD EPYC).", "Our DFT code, r²SCAN DFPT Γ-point phonons, permittivity and Born charges with their ground state (20 atoms, 40 k-points, further k-points of its own for the field's response): 5.7 min on 16 vCPUs (AMD EPYC).", "pydefect, finite-size charge corrections, 71 runs: 2 to 4 s each on 4 vCPUs, summing to 2.9 min.", "Its runs, timed or not, include those on the perfect crystal, and the semilocal search for the defect's structures."]}}